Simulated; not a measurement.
{"formula": "C12H12N4O2S", "space_group": "P-1", "property": "effective masses", "method": {"name": "r²SCAN+rVV10 without spin–orbit coupling or phonons, as the bare bands' conductivity masses, averaged over each edge's carriers at 300 K", "program": "The DFT code and BoltzTraP2 26.3.1"}, "notes": ["A carrier's mass is the harmonic mean over directions.", "The distance to the next band is the least at one k-point, among the states within 0.1 eV of the edge.", "Values are capped at 50 mₑ. A heavier mass is only rough, and the interpolation's noise can make it far too light.", "Coordinates of k are in the reciprocal axes of the conventional cell.", "The remaining notes are on the crystal's structure and ground state.", "In a crystal of molecules, the gap in r²SCAN+rVV10 was typically 35 to 45% narrower than by G₀W₀ in our tests."], "structure": {"cell": {"a": 5.059, "b": 10.549, "c": 11.454, "alpha": 108.1, "beta": 96.97, "gamma": 87.97}, "sites": [["C", "2i", 0.0157, 0.1831, 0.117], ["C", "2i", -0.008, 0.8741, 0.7845], ["C", "2i", 0.0304, 0.4631, 0.6569], ["C", "2i", 0.0646, 0.3853, 0.7359], ["C", "2i", 0.1588, 0.7827, 0.0785], ["C", "2i", 0.2076, 0.1679, 0.3184], ["C", "2i", 0.2121, 0.5628, 0.6686], ["C", "2i", 0.2806, 0.4087, 0.8275], ["C", "2i", 0.377, 0.3068, 0.2269], ["C", "2i", 0.4285, 0.5877, 0.7611], ["C", "2i", 0.461, 0.5096, 0.8405], ["C", "2i", 0.501, 0.2034, 0.5414], ["H", "2i", -0.0304, 0.799, 0.1172], ["H", "2i", 0.0757, 0.6939, 0.2748], ["H", "2i", 0.1404, 0.5532, 0.4129], ["H", "2i", 0.1878, 0.6751, 0.0409], ["H", "2i", 0.1875, 0.6246, 0.6083], ["H", "2i", 0.3094, 0.9098, 0.9889], ["H", "2i", 0.3201, 0.8266, 0.1504], ["H", "2i", 0.3097, 0.3476, 0.8886], ["H", "2i", 0.3165, 0.8253, 0.5017], ["H", "2i", 0.3682, 0.472, 0.0896], ["H", "2i", 0.4657, 0.3101, 0.5618], ["H", "2i", 0.511, 0.1747, 0.6255], ["O", "2i", 0.1864, 0.0109, 0.7], ["O", "2i", 0.3669, 0.9982, 0.8777], ["N", "2i", 0.16, 0.8464, 0.9838], ["N", "2i", 0.2051, 0.2724, 0.1252], ["N", "2i", 0.1903, 0.9643, 0.7872], ["N", "2i", 0.3895, 0.2575, 0.3222], ["S", "2i", 0.2209, 0.11, 0.4455]], "relaxed_in": "r²SCAN+rVV10", "starting_structure": "a measured one from the Crystallography Open Database"}, "values": {"electron_mass_mₑ": 3.3, "electron_masses_by_direction_mₑ": {"at 10° from [111]": 1.7, "at 14° from [10−1]": 4.5, "at 28° from [1−10]": 12}, "electron_density_of_states_mass_mₑ": 5.2, "effective_density_of_conduction_states_at_300_K_per_cm3": 2.9e+20, "conduction_bottom_at": "zone-boundary point k = (0.5, −0.5, 0)", "distance_to_the_next_conduction_band_eV": 0.01, "hole_mass_mₑ": 6.7, "hole_masses_by_direction_mₑ": {"at 14° from a": 3.4, "at 4° from [101]": 7.3, "at 2° from the normal to the ac plane": "over 50"}, "hole_density_of_states_mass_mₑ": 6.2, "effective_density_of_valence_states_at_300_K_per_cm3": 3.8e+20, "valence_top_at": "zone-boundary point k = (0.5, 0.5, −0.5)", "distance_to_the_next_valence_band_eV": 0.0}, "ground_state": {"method": "r²SCAN+rVV10", "program": "dft", "energy_above_hull_meV_per_atom": 294, "magnetic_order": "none"}, "notes_on_the_results": {"notes": ["Holes, whose edge lies at the zone-boundary point k = (0.5, 0.5, −0.5): 3.35 mₑ at 14° from a, 7.26 at 4° from [101] and 84 at 2° from the normal to the ac plane, with a harmonic mean of 6.69. Their density-of-states mass, with all bands and valleys, is 6.16 mₑ. At the edge's own wavevector, the next band lies 0.15 eV lower. Among the states within 0.1 eV of the edge, that vertical distance falls to zero.", "The remaining notes are on the crystal's structure and ground state.", "Its volume ends 9% smaller than in the measured structure from which it began. The calculation leaves out thermal and zero-point expansion."], "on_the_method": {"known_error": "We have no test on crystals of molecules or on bands as narrow as its electrons' and holes', whose masses depend strongly on the functional, and whose real carriers often hop as small polarons."}}, "run_times": {"this_property": ["r²SCAN+rVV10 single point with band energies, 6 runs (62 atoms, 16 k-points): from 18 s (bands at 1 k-point) to 2.0 min (bands at 320 k-points) on 16 vCPUs (Intel Xeon), summing to 6.6 min.", "BoltzTraP2, band interpolation and Boltzmann transport (62 atoms, 8 bands, 575 irreducible k-points): 5 s on 4 vCPUs (AMD EPYC).", "Together these used 1.8 vCPU-hours."]}}